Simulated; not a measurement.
{"formula": "SrCa14La", "space_group": "P4/mmm", "property": "relaxed structure and formation energy", "method": {"name": "r²SCAN", "program": "dft", "known_error": "On alloys and other crystals with few anions or none in our tests, it missed measured formation enthalpies by 0.05 eV per atom and volumes by 1.5% on average. Its competing phases and elements may have used any of our builds. Put on one zero, their energies agreed within 0.13 meV per atom in nine of ten, but about one magnetic run in fifty ended in another state."}, "notes": ["A learned potential took the relaxation's first steps, and DFT finished it. No distortion of lower symmetry was looked for, except any that an order of spins or orbitals brings, so the crystal may be unstable against one.", "The hull is built from a list of measured and predicted phases of these elements, in the same method. Most of those were relaxed by a learned potential and then loosely by DFT, which in a few left the potential's cell as it was.", "The states at the Fermi level are averaged over about 0.1 eV.", "A label such as Ca1 counts that element's sites, in the structure's order.", "Our list of phases has no other structure of this formula, so none was compared.", "r²SCAN can give a metal moments that are too large, or that the real one lacks, and can choose the wrong order."], "caution": "Some of these results are doubtful; see the notes after them.", "values": {"formation_energy_eV_per_atom": 0.021, "energy_above_hull_meV_per_atom": 21, "cohesive_energy_eV_per_atom": 2.16, "band_gap_eV": 0.0, "states_at_fermi_level_per_eV_per_atom": 0.98, "unenhanced_sommerfeld_coefficient_mJ_per_K2_per_mol_of_atoms": 2.31, "density_g_per_cm3": 1.87, "volume_Å3_per_atom": 43.82, "magnetic_order": "antiferromagnetic", "kind_of_order_is_decided_in_this_method": false, "net_moment_μB_per_formula_unit": 0.0, "dimensions_of_bonding": 3, "is_polar": false, "nearest_neighbours_Å": {"Ca–Ca": 3.87, "Ca–La": 3.94, "Sr–Ca": 3.95}, "neighbours": {"Sr": "12 Ca (4 at 3.95 and 8 at 4.01 Å) [cuboctahedron]", "Ca1 and Ca3": "12 Ca at 3.95 to 3.99 Å [cuboctahedron]", "Ca2": "12 Ca (8 at 3.91 and 4 at 3.95 Å) [cuboctahedron]", "Ca4": "2 Sr at 3.95 Å, 2 La at 3.95 Å and 8 Ca at 3.97 Å [cuboctahedron]", "Ca5": "10 Ca at 3.87 to 4.02 Å, 1 La at 3.94 Å and 1 Sr at 4.01 Å [cuboctahedron]", "La": "12 Ca (8 at 3.94 and 4 at 3.95 Å) [cuboctahedron]"}, "lowest_mixture_of_other_formulas": [{"formula": "Ca", "share_of_atoms": 0.875}, {"formula": "La", "share_of_atoms": 0.062}, {"formula": "Sr", "share_of_atoms": 0.062}], "energy_above_that_mixture_meV_per_atom": 21}, "structure": {"cell": {"a": 7.893, "c": 11.253}, "sites": [["Sr", "1a", 0, 0, 0], ["Ca", "1b", 0, 0, 0.5], ["Ca", "1d", 0.5, 0.5, 0.5], ["Ca", "2e", 0, 0.5, 0.5], ["Ca", "2f", 0, 0.5, 0], ["Ca", "8r", 0.2546, 0.2546, 0.2515], ["La", "1c", 0.5, 0.5, 0]], "relaxed_in": "r²SCAN", "before_relaxation": {"source": "a calculated one from the Alexandria database", "space_group": "P4/mmm", "cell": {"a": 7.866, "c": 10.988}, "sites": [["Sr", "1a", 0, 0, 0], ["Ca", "1b", 0, 0, 0.5], ["Ca", "1d", 0.5, 0.5, 0.5], ["Ca", "2e", 0, 0.5, 0.5], ["Ca", "2f", 0, 0.5, 0], ["Ca", "8r", 0.2536, 0.2536, 0.2522], ["La", "1c", 0.5, 0.5, 0]]}}, "notes_on_the_results": {"notes": ["The formation energy is relative to fcc Sr (ferromagnetic in r²SCAN, unlike the real metal; the moments lower that metal by about 8 meV per Sr atom), fcc Ca and double hcp La.", "The magnetic order is undecided, since the orders that were compared may have ended in different structures or states.", "In its magnetic order, a distortion shifts atoms by up to 0.06 Å, which is averaged out in the structure that is given."]}, "run_times": {"relaxation_and_ground_state": ["The learned potential PET-MAD, first guess at the structure, which DFT may not use (16 atoms): 21 s on 4 vCPUs (Intel Xeon).", "r²SCAN single point, 2 runs (16 atoms): 25 s (64 k-points, light settings) and 36 s (18 k-points, spin-polarised) on 4 vCPUs (AMD EPYC).", "r²SCAN single point, 8 runs (spin-polarised, light settings): from 21 s (16 atoms, 64 k-points) to 2.5 min (64 atoms, 16 k-points) on 16 vCPUs (AMD EPYC), summing to 7.6 min.", "r²SCAN relaxation, 5 runs (spin-polarised): from 59 s (16 atoms, 64 k-points, 5 steps) to 12 min (32 atoms, 256 k-points, 5 steps) on 16 vCPUs (AMD EPYC), summing to 22 min.", "r²SCAN relaxation (64 atoms, 128 k-points, spin-polarised, 2 steps): 12 min on 32 vCPUs (AMD EPYC).", "r²SCAN single point with band energies (64 atoms, 128 k-points, bands at 46 k-points, spin-polarised): 22 min on 16 vCPUs (AMD EPYC).", "Together these used 20 vCPU-hours."]}}